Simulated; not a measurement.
{"formula": "Ni2TiAl", "space_group": "Fm-3m", "property": "relaxed structure and ground state", "method": {"name": "vdW-DF3-opt2", "program": "VASP 6.6.1", "in_general": "The crystal is relaxed with density functional theory in VASP, a plane-wave PAW code, using vdW-DF3-opt2, a nonlocal van der Waals functional, with spin. DFT starts from a learned potential's guess (PET-MAD or PET-OMat) where that lies near the starting structure, and from the starting structure too where the guess goes far. A few collinear magnetic orders are tried wherever a moment survives, and the relaxation keeps the starting symmetry unless such an order lowers it. All this is at 0 K, for perfectly ordered crystals, without zero-point energy, spin–orbit coupling or a Hubbard U. VASP gives the energies, forces and stresses, and our own optimiser moves the atoms and the cell, with the stress corrected for the finite cutoff."}, "structure": {"cell": {"a": 5.857}, "sites": [["Ni", "8c", 0.25, 0.25, 0.25], ["Ti", "4a", 0, 0, 0], ["Al", "4b", 0.5, 0.5, 0.5]], "relaxed_in": "vdW-DF3-opt2", "starting_structure": "a calculated one from the Materials Project", "before_relaxation": {"space_group": "Fm-3m", "cell": {"a": 5.845}, "sites": [["Ni", "8c", 0.25, 0.25, 0.25], ["Ti", "4a", 0, 0, 0], ["Al", "4b", 0.5, 0.5, 0.5]]}}, "values": {"volume_Å3_per_atom": 12.56, "density_g_per_cm3": 6.36, "formation_energy_eV_per_atom": -0.642, "band_gap_eV": 0.0, "magnetic_order": "none"}, "notes_on_the_results": {"notes": ["Relaxed Ni₂TiAl: space group Fm-3m, 4 atoms in the primitive cell, 12.56 Å³ per atom, 6.36 g/cm³", "Neighbours: Ni has 4 Ti at 2.54 Å, 4 Al at 2.54 Å and 6 Ni at 2.93 Å. Ti has 8 Ni at 2.54 Å and 6 Al at 2.93 Å. Al has 8 Ni at 2.54 Å and 6 Ti at 2.93 Å.", "Formation energy: −0.642 eV per atom, from ferromagnetic fcc Ni (space group Fm-3m), ω-Ti (space group P6/mmm; vdW-DF3-opt2 puts this form 12 meV per atom lower than hcp Ti) and fcc Al (space group Fm-3m).", "Magnetism: no moments. No lower state came from starting with parallel or opposed spins.", "Band gap (vdW-DF3-opt2): none, so it is a metal. The density of states at the Fermi level, averaged over about 0.1 eV, is 0.89 per eV per atom."]}, "run_times": {"this_calculation": ["VASP, vdW-DF3-opt2 single point, 15 runs (light settings): from 26 s (4 atoms, 8×8×8 k-mesh, spin-polarised) to 2.7 min (8 atoms, 256 k-points, spin-polarised) on 16 vCPUs, summing to 19 min.", "The learned potential PET-OMat, finite-difference Hessian to precondition DFT's relaxation, 2 runs (4 atoms): 8 to 10 s each on 4 vCPUs (Intel Xeon).", "VASP, vdW-DF3-opt2 relaxation, 2 runs (4 atoms, 3 steps): 61 s (7×7×7 k-mesh) and 2.2 min (13×13×13 k-mesh) on 16 vCPUs (AMD EPYC).", "VASP, vdW-DF3-opt2 single point with band energies (4 atoms, 1,024 k-points, bands at 96 k-points): 43 s on 16 vCPUs (AMD EPYC).", "Together these used 6.2 vCPU-hours."]}}